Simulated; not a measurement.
{"material": "amorphous Si₈₁La₁₉ oxynitride with 16% N", "nominal_atomic_percent": {"La": 6.87, "N": 10.21, "O": 53.61, "Si": 29.31}, "how_its_cells_were_made": "The learned potential PET-MAD-S 1.6 cooled 6 melts of about 101 atoms (starting temperature 3800 to 4400 K) at 83 to 97 K/ps, with its pressure corrected to DFT's, to 45% of their starting temperature, and then to 300 K in a few ps. VASP, in r²SCAN+rVV10 without spin, then relaxed each glass's atoms and volume at 0 K. Springs kept the hot anions from pairing. So fast a quench leaves more disorder than a real glass has, and the composition may really crystallise or unmix.", "cell": "Number 4 of 6. One cell's values scatter about the glass's.", "atoms_in_the_cell": {"La": 6, "N": 10, "O": 54, "Si": 30}, "structure": {"method": "A learned potential's quench, last relaxed in r²SCAN+rVV10 by our DFT code.", "cubic_cell_side_angstrom": 11.135, "positions_angstrom": {"La": [[0.91, 7.49, 7.71], [8.13, 6.86, 8.18], [0.74, 4.41, 10.41], [5.51, 10.31, 0.95], [3.42, 0.44, 8.32], [2.46, 8.59, 3.0]], "N": [[7.2, 5.29, 3.98], [10.56, 10.61, 6.11], [8.59, 10.73, 8.21], [1.27, 3.51, 4.73], [6.62, 0.06, 10.11], [2.69, 3.85, 0.52], [7.26, 1.19, 5.6], [5.52, 1.4, 3.33], [6.36, 5.74, 0.0], [5.31, 3.75, 1.52]], "O": [[1.64, 9.78, 0.44], [9.94, 3.89, 3.42], [8.61, 7.12, 10.65], [10.58, 1.4, 8.1], [4.59, 0.28, 5.63], [5.89, 10.73, 7.6], [9.78, 8.4, 7.48], [8.29, 6.73, 1.92], [5.48, 6.52, 5.72], [1.41, 1.22, 6.34], [8.05, 4.01, 1.28], [4.04, 1.45, 1.06], [11.13, 5.94, 6.25], [8.84, 1.53, 10.15], [5.54, 3.93, 5.69], [8.05, 9.48, 5.85], [10.62, 10.97, 1.39], [10.78, 10.78, 9.95], [10.24, 2.26, 5.63], [10.08, 2.48, 1.27], [9.66, 9.57, 3.79], [8.18, 2.03, 3.12], [4.02, 10.34, 3.09], [10.92, 5.9, 0.65], [2.62, 1.87, 9.83], [10.64, 6.55, 9.36], [4.42, 6.66, 9.73], [9.58, 6.72, 4.13], [1.05, 6.11, 3.8], [6.69, 1.44, 1.04], [3.37, 8.01, 4.92], [3.15, 4.58, 3.08], [3.02, 5.45, 5.47], [1.13, 10.2, 3.78], [0.35, 8.22, 5.14], [6.9, 8.67, 8.86], [6.74, 3.09, 10.33], [4.47, 4.55, 8.1], [3.5, 7.0, 7.38], [5.34, 2.01, 7.51], [2.11, 5.57, 8.97], [7.38, 8.09, 3.79], [4.04, 6.16, 1.3], [7.49, 5.33, 6.79], [6.18, 8.0, 0.65], [2.93, 1.48, 4.14], [0.06, 1.55, 3.36], [1.38, 1.54, 0.97], [10.58, 8.54, 0.21], [2.21, 9.06, 9.08], [7.33, 10.67, 3.43], [3.25, 2.84, 6.51], [3.76, 8.34, 0.35], [3.88, 10.57, 10.33]], "Si": [[2.74, 2.17, 0.29], [4.71, 3.43, 6.94], [10.91, 1.09, 6.53], [5.96, 0.79, 6.48], [7.23, 1.53, 10.57], [0.04, 10.03, 0.19], [4.9, 6.92, 0.13], [6.53, 5.24, 5.48], [4.23, 0.51, 4.03], [8.05, 6.59, 3.54], [9.24, 9.81, 6.92], [10.25, 7.02, 10.87], [9.65, 0.54, 9.15], [10.99, 6.65, 4.84], [7.43, 6.88, 0.61], [7.14, 1.12, 3.97], [3.77, 4.57, 1.58], [11.02, 9.75, 4.66], [10.88, 2.88, 4.28], [2.25, 2.27, 5.38], [3.64, 5.87, 8.57], [6.99, 10.26, 8.75], [8.09, 9.46, 4.22], [6.61, 4.16, 0.47], [3.91, 6.79, 5.79], [2.1, 4.92, 4.25], [8.97, 3.17, 2.3], [2.85, 9.34, 10.52], [5.37, 2.11, 1.82], [0.0, 1.33, 1.77]]}}, "density": {"method": "The volume that VASP's r²SCAN+rVV10 gave after the learned potential's quench.", "known_error": "It was 4% from the measured density (root mean square) in 45 oxide glasses and dense films.", "g_per_cm3": 3.22}, "thermal_conductivity": {"method": "Calculated by the harmonic theory of Allen and Feldman, in r²SCAN+rVV10 without spin, by our plane-wave PAW DFT code. That relaxed the cell's atoms again at its volume, to 0.003 eV/Å, and found its force constants by perturbation theory, at 500 eV and Γ. They were interpolated to 4×4×4 wavevectors, with the long-ranged forces of the Born charges. A mode's diffusivity sums its couplings to the others by the heat flux, and we gave that sum's delta function a Gaussian's standard deviation of 1.5 meV, which is four spacings of the lower half of the modes. The modes have Bose–Einstein statistics, and the structure is frozen at every temperature. Anharmonicity, the long free paths of sound waves, any electrons' heat and a film's interfaces are left out.", "known_error": "It usually reads low, and it failed its check on films. For about 55 bulk oxide glasses at room temperature, it gave a median 0.8 of the measured value, and 0.65 to 1.1 for eight in ten. About a quarter of those were measured as diffusivities, which we multiplied by our own heat capacities. For 19 oxide and nitride films the median was 0.8 too, but that range was 0.5 to 1.6, and it predicted the changes between one laboratory's films no better than assuming none. In–Zn and In–Ga–Zn oxides read 0.45 to 0.75, and no oxide of Hf or Zr could be checked. Other temperatures are nearly unchecked, and the cold values can be much lower still, as Si₃N₄'s was at 100 K.", "at_300_k_w_per_m_k": 0.777, "along_x_y_and_z_at_300_k_w_per_m_k": [0.869, 0.744, 0.718], "by_temperature_w_per_m_k": {"100 K": 0.368, "150 K": 0.523, "200 K": 0.634, "250 K": 0.715, "300 K": 0.777, "400 K": 0.862, "500 K": 0.916, "600 K": 0.951}}, "dielectric_response": {"method": "Perturbation theory in r²SCAN+rVV10 by our DFT code, on a shifted 2×2×2 mesh, with the ions' part from the harmonic modes at Γ. One soft mode can dominate that part in a cell.", "known_error": "These weren't themselves checked against measurements. In 356 oxide cells both constants were a median 2% above those of a method in VASP, whose static constant erred by about 25% against measured oxides. That one was 1.6 to 1.8 times too high for five of nine films with much La or Zr, and only 0.4 to 0.6 of the four highest measured constants, those of Nb₂O₅, SrTa₂O₆, LaLuO₃ and a bismuth borate.", "electronic_dielectric_constant": 2.79, "static_dielectric_constant": 8.57, "mean_born_charges_e": {"La": 3.86, "N": -2.11, "O": -1.84, "Si": 3.24}}, "run_times": ["r²SCAN+rVV10 relaxation, perturbation theory with a field and Allen–Feldman sums in our DFT code (100 atoms): 450 s on 16 vCPUs (AMD EPYC)."]}